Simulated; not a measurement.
{"material": "amorphous Sb₁₉Te₄₇S₃₄", "nominal_atomic_percent": {"S": 34.0, "Sb": 19.0, "Te": 47.0}, "how_its_cells_were_made": "A learned potential (a NEP) cooled 6 melts of about 100 atoms (starting temperature 1200 K) at 0.7 K/ps, under 0.3 GPa, and another, PET-MAD, annealed them. VASP, in r²SCAN+rVV10 without spin, then relaxed each glass's atoms and volume at 0 K. The melts were cooled under a load, which was chosen to bring six trial glasses near their measured densities. So fast a quench leaves more disorder than a real glass has, and the composition may really crystallise or unmix.", "cell": "Number 4 of 5. One cell's values scatter about the glass's.", "atoms_in_the_cell": {"S": 33, "Sb": 18, "Te": 46}, "structure": {"method": "A learned potential's quench, last relaxed in r²SCAN+rVV10 by our DFT code.", "cubic_cell_side_angstrom": 14.503, "positions_angstrom": {"S": [[3.55, 4.31, 13.33], [3.92, 3.91, 4.66], [14.39, 1.27, 13.68], [4.55, 11.25, 0.14], [9.87, 3.12, 12.36], [10.81, 9.82, 10.54], [13.7, 10.69, 1.15], [0.1, 4.34, 11.56], [1.41, 9.02, 3.5], [2.21, 1.62, 10.89], [7.88, 9.67, 13.31], [1.84, 5.56, 2.07], [3.06, 8.83, 6.61], [5.38, 0.11, 14.46], [2.51, 2.16, 1.64], [1.26, 12.18, 12.97], [1.33, 13.44, 1.66], [7.2, 3.58, 0.01], [5.09, 3.29, 10.07], [9.51, 6.54, 11.73], [5.2, 0.77, 3.36], [6.45, 12.52, 11.66], [11.51, 3.42, 11.19], [9.11, 6.02, 1.66], [7.2, 9.18, 10.1], [5.61, 6.31, 2.18], [10.1, 14.41, 2.33], [12.07, 6.68, 9.27], [7.44, 3.52, 3.7], [8.35, 0.63, 1.51], [8.34, 12.24, 8.85], [8.32, 3.07, 11.01], [9.31, 9.49, 6.99]], "Sb": [[1.97, 14.44, 14.01], [7.45, 1.04, 4.25], [7.12, 10.29, 7.85], [6.63, 12.52, 14.14], [1.7, 10.57, 5.46], [7.09, 6.03, 0.21], [2.97, 7.45, 4.54], [1.5, 3.92, 0.18], [10.77, 11.23, 8.02], [11.9, 5.9, 11.6], [1.62, 3.81, 3.8], [2.67, 4.07, 10.98], [8.98, 3.35, 1.71], [4.92, 3.13, 2.52], [8.54, 10.98, 11.21], [14.25, 1.96, 11.19], [1.56, 11.12, 0.76], [9.8, 7.74, 9.57]], "Te": [[7.75, 12.33, 4.95], [7.54, 0.69, 11.05], [0.9, 8.91, 9.21], [6.23, 5.36, 10.48], [11.94, 10.36, 4.25], [10.34, 11.66, 1.16], [4.96, 8.98, 0.96], [5.13, 13.77, 8.22], [1.71, 7.93, 13.37], [5.31, 9.56, 3.7], [4.03, 11.89, 10.09], [12.98, 12.31, 12.95], [9.04, 2.09, 7.74], [1.63, 11.58, 8.71], [14.32, 13.49, 4.74], [10.24, 13.18, 12.69], [14.17, 8.86, 11.64], [2.8, 0.66, 7.6], [10.33, 13.05, 5.69], [3.96, 11.96, 4.22], [6.42, 1.92, 6.84], [13.45, 12.95, 10.2], [2.4, 0.19, 4.89], [12.59, 5.26, 0.24], [12.15, 4.01, 6.66], [13.23, 14.15, 7.16], [12.03, 0.62, 0.91], [3.97, 8.79, 11.97], [0.52, 6.09, 5.44], [8.24, 5.49, 7.62], [7.7, 6.8, 3.89], [10.7, 2.0, 5.48], [12.95, 9.49, 6.66], [5.29, 1.47, 12.41], [11.68, 8.01, 2.9], [1.04, 5.18, 7.98], [9.87, 9.13, 0.04], [8.05, 10.8, 2.61], [10.02, 6.19, 5.55], [6.26, 7.03, 6.46], [10.94, 14.28, 10.2], [12.24, 4.58, 2.88], [4.13, 7.11, 9.8], [13.42, 8.19, 0.64], [13.26, 1.97, 2.96], [14.45, 2.52, 7.62]]}}, "density": {"method": "The volume that VASP's r²SCAN+rVV10 gave after the learned potential's quench.", "known_error": "It was about 4% under the measured density in 32 chalcogenide glasses and films.", "g_per_cm3": 4.96}, "thermal_conductivity": {"method": "Calculated by the harmonic theory of Allen and Feldman, in r²SCAN+rVV10 without spin, by our plane-wave PAW DFT code. That relaxed the cell's atoms again at its volume, to 0.003 eV/Å, and found its force constants by perturbation theory, at 300 eV and Γ. They were interpolated to 4×4×4 wavevectors. The long-ranged forces of the Born charges are left out in this cell, where the filled and empty levels at that k-point, which may be a defect's, lie within 0.5 eV, and the levels there are smeared by 0.05 eV. A mode's diffusivity sums its couplings to the others by the heat flux, and we gave that sum's delta function a Gaussian's standard deviation of 0.36 meV, which is four spacings of the lower half of the modes. The modes have Bose–Einstein statistics, and the structure is frozen at every temperature. Anharmonicity, the long free paths of sound waves, any electrons' heat and a film's interfaces are left out.", "known_error": "It usually reads low, and it failed its check on changes. For about 35 chalcogenide glasses and films at room temperature, it gave a median of about 0.75 of the measured value, and 0.6 to 1.15 for eight in ten. Most bulk selenides read about 0.7, as did Ge₂Sb₂Te₅, the best-measured film, while one laboratory's films and two Te-rich glasses mostly read high. It followed the changes among bulk Ge–Ga–Se glasses, but among like tellurides it did worse than assuming none. Other temperatures are unchecked, and many such glasses soften or crystallise below 600 K.", "at_300_k_w_per_m_k": 0.155, "along_x_y_and_z_at_300_k_w_per_m_k": [0.159, 0.165, 0.142], "by_temperature_w_per_m_k": {"100 K": 0.141, "150 K": 0.149, "200 K": 0.153, "250 K": 0.154, "300 K": 0.155, "400 K": 0.156, "500 K": 0.157, "600 K": 0.157}}, "notes_on_the_results": {"remarks": ["One melt gave no relaxation. The relaxation stalled."]}, "run_times": ["r²SCAN+rVV10 relaxation, perturbation theory and Allen–Feldman sums in our DFT code (97 atoms): 622 s on 16 vCPUs (AMD EPYC)."]}